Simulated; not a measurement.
{"formula": "Ca4Pd2Au5", "space_group": "P2/m", "property": "Mössbauer parameters", "of": {"nucleus": "197Au"}, "method": {"name": "r²SCAN", "program": "dft", "known_error": "Those of linear gold(I) were 11 to 38% too small, and those of square-planar gold(III) up to 1.9 mm/s off, most of all where the measured one is near zero."}, "notes": ["Spin–orbit coupling is left out, which can move the gradients at and beside Au. In our tests it moved some heavy elements' by next to nothing, and Bi's in Bi₂Se₃ by over half.", "Where the asymmetry is near 1, the signs and Vzz's axis say little.", "The line was fitted to shifts from −1.47 to +2.45 mm/s, so one outside that range may be further off."], "values": {"sites": {"Au1": {"isomer_shift_mm_per_s": null, "quadrupole_splitting_mm_per_s": 4.11, "Vzz_1e21_V_per_m2": 34.5, "asymmetry": 0.89, "Vzz_axis": "along b"}, "Au2": {"isomer_shift_mm_per_s": null, "quadrupole_splitting_mm_per_s": 3.31, "Vzz_1e21_V_per_m2": 29.8, "asymmetry": 0.55, "Vzz_axis": "along b"}, "Au3": {"isomer_shift_mm_per_s": null, "quadrupole_splitting_mm_per_s": -3.78, "Vzz_1e21_V_per_m2": -31.3, "asymmetry": 0.93, "Vzz_axis": "towards a neighbouring Au"}}}, "structure": {"cell": {"a": 7.245, "b": 3.972, "c": 8.49, "beta": 94.29}, "sites": [["Ca", "2m", 0.2581, 0, 0.5869], ["Ca", "2m", 0.2868, 0, 0.1297], ["Pd", "2n", 0.4172, 0.5, 0.3577], ["Au", "1b", 0, 0.5, 0], ["Au", "2n", 0.0406, 0.5, 0.3345], ["Au", "2n", 0.3412, 0.5, 0.8653]], "relaxed_in": "r²SCAN", "starting_structure": "a calculated one from the Alexandria database"}, "ground_state": {"method": "r²SCAN", "program": "dft", "energy_above_hull_meV_per_atom": 38, "magnetic_order": "none"}, "notes_on_the_results": {"notes": ["The parameters are for atoms at rest. Velocities are for the γ ray of 77.3 keV. The splitting has the sign of eQVzz, for the ground level's tabulated quadrupole moment Q of +547 mb (Stone, IAEA, INDC(NDS)-0833, 2021). A site's number counts its element's sites in the structure's order.", "At Au1 the isomer shift comes out as +4.66 mm/s.", "At Au2 the isomer shift comes out as +4.83 mm/s.", "At Au3 the isomer shift comes out as +5.17 mm/s.", "By Löwdin's projections in the DFT code, Au1's d orbitals hold 9.72 electrons, and dxy + dx²−y² − (dxz + dyz)/2 − dz² is −0.03, with z along the axis of Vzz; Au2's d orbitals hold 9.73 electrons, and dxy + dx²−y² − (dxz + dyz)/2 − dz² is −0.02, with z along the axis of Vzz; Au3's d orbitals hold 9.72 electrons, and dxy + dx²−y² − (dxz + dyz)/2 − dz² is +0.03, with z along the axis of Vzz. These counts move charge from anions to cations, so they compare only between sites with like neighbours, and to about 0.03 electron. A positive imbalance makes Vzz more positive, but uneven p orbitals, which aren't counted, often outweigh it.", "The isomer shift is against a source in Pt, from the density at the nucleus by a straight line that is fitted to the measured shifts of 12 sites. It misses those by nearly a fifth of their range, so the shift isn't given as a value."]}, "run_times": {"this_property": ["r²SCAN single point with electric field gradients (11 atoms, 756 k-points): 93 s on 4 vCPUs (Intel Xeon).", "r²SCAN single point with electric field gradients on a coarser k-mesh as a check (11 atoms, 378 k-points): 2.0 min on 4 vCPUs (Intel Xeon).", "r²SCAN single point (11 atoms, 378 k-points): 15 s on 16 vCPUs (AMD EPYC).", "Together these used 18 vCPU-minutes."]}}